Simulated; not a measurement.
{"formula": "FeAsO4", "space_group": "P6_422", "property": "magnetocrystalline anisotropy and orbital moments", "method": {"name": "r²SCAN with spin–orbit coupling, in the projected form, by second variation, without the spins' canting", "program": "dft", "known_error": "On insulators with first-row d³ or high-spin d⁵ ions in our tests, it missed the measured anisotropy by up to 0.35 meV per magnetic atom. On eight of those in the DFT code, second variation missed by up to 0.13 meV, which was half of that crystal's measured value, and gave the wrong sign for one with a tiny anisotropy. r²SCAN has no unique form for spins that can tilt. On 60 random magnets with small cells, in the DFT code but with older PAW data and coarser k-meshes, the spin–orbit part in its multicollinear form, which we trust less, differed from the projected form's by a median of 21%, and had the other sign for 6."}, "notes": ["These values belong to the calculated collinear order, which may well not be the real one, and another order would have others.", "In the calculated order, spins are opposed in all of the Fe–Fe pairs at 4.90 Å and in none at 5.54 Å. The real crystal's pattern can be another.", "The anisotropy is for 0 K, and includes the dipolar energy. We haven't tested the orbital moments against measurements.", "The remaining notes are on the crystal's structure and ground state.", "A non-collinear magnetic order, of which none was calculated, may be lower.", "In our tests on oxides, the gap in r²SCAN with a U missed measured ones by 0.5 eV on average, and was about as often too wide as too narrow.", "r²SCAN+U can choose the wrong magnetic order, or give one to a crystal that really has none."], "caution": "Some of these results are doubtful; see the notes after them.", "values": {"anisotropy_constant_MJ_per_m3": -0.096, "anisotropy_energy_meV_per_magnetic_atom": -0.065, "easy_plane_at_right_angles_to": "c", "direction_is_clear_of_the_known_error": false, "orbital_moments_μB": {"spins along c": {"Fe": 0.013}, "spins along a": {"Fe": 0.013}}}, "structure": {"cell": {"a": 5.538, "c": 12.13}, "sites": [["Fe", "3c", 0.5, 0, 0], ["As", "3d", 0.5, 0, 0.5], ["O", "12k", 0.1925, 0.4131, 0.7543]], "relaxed_in": "r²SCAN+U (U = 2.5 eV on Fe)", "starting_structure": "a calculated one from the Open Quantum Materials Database"}, "ground_state": {"method": "r²SCAN+U", "program": "dft", "energy_above_hull_meV_per_atom": 71, "magnetic_order": "antiferromagnetic"}, "notes_on_the_results": {"notes": ["Spin–orbit coupling is added to the collinear state by second variation. In r²SCAN the spin moments within atomic spheres are Fe ±3.73, O ±0.13 μB. This calculation leaves out the U, so its moments and gap differ from the ground state's. Without spin–orbit coupling, and on a rough k-mesh, the gap is about 2.7 eV.", "The spins come out lying in the plane at right angles to c. Along c they cost 0.065 meV per magnetic atom more, so K = −0.096 MJ/m³. In our tests on insulators semilocal functionals have missed by as much as this K, so which direction is easiest is in some doubt.", "In meV per magnetic atom, the energy along a less that along c is made of −0.012 from spin–orbit coupling in second variation and −0.052 from the dipolar fields between the atoms (without a sample's shape). Half the change in each element's spin–orbit energy is Fe −0.008, As −0.002, O −0.003. That splits what two elements cause together equally between them, and would add up to the first part if second order were exact.", "Orbital moments are means over a site's atoms, projected on orthogonalised (Löwdin) atomic orbitals, in second variation, and positive where parallel to the atom's spin.", "The dipolar part is summed over the spin density of the run without spin–orbit coupling. It leaves out each atom's field on itself, taking an atom to be all the points that lie nearest to it.", "In its projected form, r²SCAN sees the spin density only along the direction that is being tested, so a tilt of the spins away from that direction has no exchange field. Symmetry lets the spins cant when they lie along some of these directions. The projected form leaves out the energy of that canting, which can exceed the whole anisotropy, and reverse its sign. Second variation in the multicollinear form, which includes canting but can also give an ion a false anisotropy, above all one of spin ½, would make the whole energy along a less that along c −0.070 meV per magnetic atom, in place of −0.065.", "The finest k-mesh has 128 points, with a smearing of 0.05 eV. The directions are compared by their free energies at that smearing. The PAW data and the cutoff, of 594 eV, are the defaults of the DFT code.", "The remaining notes are on the crystal's structure and ground state.", "The crystal lies 71 meV per atom above another structure of this formula, one from our own calculations in space group Pbcn.", "Another structure of this formula, a measured one (COD 1544550) in space group P2_1/c, lies 68 meV per atom below the crystal."]}, "run_times": {"this_property": ["r²SCAN single point (36 atoms, 16 k-points, spin-polarised): 12 s on 8 vCPUs (Intel Xeon).", "NumPy and SciPy, dipolar sum over the spin density: 25 s on 8 vCPUs (Intel Xeon).", "r²SCAN single point with force-theorem magnetic anisotropy, continued from the converged state, 3 runs (36 atoms, 16 k-points, spin-polarised): from 59 s to 3.2 min (128-point k-mesh for the non-self-consistent bands) on 8 vCPUs (Intel Xeon), summing to 7.4 min.", "Together these used 64 vCPU-minutes."]}}